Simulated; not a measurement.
{"film": "amorphous In–Ga–Zn oxide (In:Ga:Zn = 3:1:2)", "defect": "one added H", "method": "Plane-wave PAW DFT in VASP 6.6.1, with the potentials In_d, Ga_d_GW, Zn, O and H, at 450 eV, in a periodic amorphous cell of about 72 metal atoms, made self-consistent at the one k-point (¼, ¼, ¼). Each run begins with a rough one in PBEsol, which in a charged cell gives a BRMIX warning, as it starts from neutral atoms. Every run is a single point at a structure that r²SCAN relaxed in our DFT code, in a cell that a learned potential had quenched. A defect's structure is a minimum from a search about one site. It needn't be the lowest there, nor its charge the stable one. The cell has one defect for about 100 O, and a uniform background cancels any charge. Its O are matched to the perfect film's by the least movement, which also names any vacant site, and a distance from the defect is from the nearest of that site and its H. r²SCAN and LAK are meta-GGAs, and HSE06 is a screened hybrid. A shift is a core electron's binding energy, as XPS sees it, less its element's mean in the perfect cell. An initial-state shift has no hole, and is that of the depth of r²SCAN's 1s level, for the metals too. A shift with the hole comes from the cost in total energy of taking an electron from one atom's O 1s, In 3d, Ga 2p or Zn 2p shell and out of the cell, while the valence electrons relax, without spin, and the atoms and the other core electrons are held. That cost less the 1s level's depth is set against its mean over eight O, or two atoms of that metal, drawn at random from the perfect cell, and the difference is added to the initial-state shift. A defect's cell is aligned with the perfect one on the levels of the half of the atoms that lie furthest from the defect. The atoms described are any hydroxyl's O, the nearest metal to any H on metal and, where electrons are trapped, the nearby metal or pair of metals whose spheres gain most s electrons in r²SCAN. Beside an H, those must also match the metals that hold the electrons in our DFT code. If that leaves no O or no metal, the most changed one is added, which is that within 4 Å whose 1s level the defect moves most, up or down. In, Ga and Zn count as bonded to O within 2.65, 2.35 and 2.5 Å, and to H within 2.45, 2.2 and 2.25, and H to O within 1.3.", "film's_making": "The film is modelled by 7 cubic, periodic and stoichiometric cells of 168 atoms, with no surface and no hydrogen of their own. A learned potential cooled each from a melt, at 10 K/ps from 1,900 to 700 K, at no pressure. 1 more of this film's cells was dropped for beginning to crystallise. r²SCAN relaxed the cells to zero pressure, though a cube keeps a shear stress of about 1 GPa, and aged them: it put a vacancy (neutral, and +2) or a proton at each O, or a hydride beside each metal atom, relaxed, undid that and relaxed again, and kept any form that was over 0.04 eV lower with no O–O or metal–metal bond. A wider search can still find lower ones. A sputtered or ALD film isn't made so, and its structure may differ.", "known_errors": "An initial-state shift can have the wrong sign beside a defect: in our first 450 or so defects, r²SCAN's hole added 0.4 to 1.0 eV at a hydroxyl, and took 0.3 to 1.0 eV from a metal with trapped electrons, 0.2 ± 0.1 from a hydride's metal and 0.1 ± 0.2 from an O beside a vacancy. Beside a charged defect that was alone, with no free carriers, the shifts would be roughly 0.2 eV higher for each positive charge and lower for each negative one, which can be 100% of them, and that isn't added. The few drawn atoms leave the zero of the shifts with a hole unsure by about 0.04 eV, or 8% of a shift of 0.5 eV. In five defects' cells, a cutoff of 600 eV or four k-points moved r²SCAN's shifts by at most 0.01 eV, or 2% of their mean size. Between gases, such shifts were within about 5% of those of PySCF with all electrons, though each metal had only two or three gases. No larger cell was tried, and no second code has repeated a film.", "lab_check": "Against hydroxyls' measured O 1s shifts in eight crystalline hydroxides and oxyhydroxides, r²SCAN's were 14% (0.16 eV) off on average, mostly too small, which passes our bar of 25%. LAK's and HSE06's were 12% off. In amorphous InGaZnO₄, ZnGa₂O₄ and ZnAl₂O₄, seven separations of O 1s from a metal's line, less the same in that metal's own oxide, were 92% (0.23 eV) off in r²SCAN, which misses that bar, though the sources themselves scatter by 0.1 to 0.3 eV. The shifts of metal–metal bonds in GaSe and InSe had the right sign and were 33% too small, but are too few for a test. No shift at a vacancy or a hydride was checked.", "series": "XPS shifts: added H atoms in amorphous In–Ga–Zn oxide (In:Ga:Zn = 3:1:2)", "cell": {"name": "cell 2, site 145", "atoms_with_no_defect": "In36 Ga12 Zn24 O96", "side_Å": 12.87, "film's_density_g/cm³": 6.19}, "charge": "+1", "hydrogen_is": "a hydroxyl", "atoms_within_4_Å_of_the_defect_or_described_below,_by_their_numbers_in_this_cell,_xyz_in_Å": "H 168: 0.00 0.00 0.00; O 127: -0.49 0.24 0.80; O 141: 0.95 1.88 -1.09; O 89: 1.95 -1.59 0.59; In 2: -0.82 2.45 0.17; In 24: 1.04 -0.74 2.28; In 8: -1.93 -1.64 0.97; O 76: -0.72 -2.86 -0.83; In 13: 1.19 0.46 -2.85; O 159: -2.77 -1.09 -1.05; O 112: -0.28 -2.47 2.08; In 12: 2.31 2.22 0.57; O 145: -2.07 2.14 -1.59; O 81: -0.73 -0.27 -3.32; Zn 53: 3.22 -0.93 -0.79; O 111: 2.21 1.10 2.41; O 98: 2.44 -1.08 -2.50; In 5: 0.77 -3.55 0.47; O 128: 0.74 3.35 1.50; O 136: -2.64 -0.44 2.63; In 9: -2.66 0.46 -2.61; O 90: 3.70 0.93 -0.36", "atoms": [{"line": "O 1s of atom 127", "is": "a hydroxyl's O", "neighbours_(and_how_many_O_each_metal_has)": "In at 2.32 Å (6 O), In at 2.34 Å (6 O), In at 2.36 Å (6 O); H at 0.972 Å", "from_the_defect_Å": 0.97, "in_the_perfect_film": "In at 2.13 Å (6 O), In at 2.15 Å (6 O), In at 2.18 Å (5 O)", "moved_from_there_Å": 0.21, "initial-state_shift_in_r²SCAN_eV": 1.24, "of_which_the_change_from_the_perfect_film_eV": 1.7, "shift_with_the_hole_eV": {"r²SCAN": 1.85, "LAK": 2.03, "HSE06": 1.89}}, {"line": "In 3d of atom 2", "is": "the most changed metal within 4 Å", "neighbours": "O at 2.18, 2.18, 2.23, 2.25, 2.25 and 2.32 Å; nearest metal Ga at 3.05 Å", "from_the_defect_Å": 2.59, "in_the_perfect_film": "O at 2.13, 2.20, 2.25, 2.25, 2.26 and 2.35 Å; nearest metal Ga at 3.09 Å", "moved_from_there_Å": 0.2, "initial-state_shift_in_r²SCAN_eV": 0.39, "of_which_the_change_from_the_perfect_film_eV": 0.29, "shift_with_the_hole_eV": {"r²SCAN": 0.37, "LAK": 0.4, "HSE06": 0.39}}], "other_atoms_within_4_Å": {"columns": "the atom (and its neighbours), its distance from the defect in Å, its initial-state shift in r²SCAN, and the change in that from the perfect film, in eV", "rows": ["O 141 (In3Zn) 2.37 0.36 0.08", "O 89 (In3Zn) 2.58 -0.46 0.08", "In 24 (6 O) 2.61 -0.11 0.29", "In 8 (6 O, was 5 O) 2.71 0.64 0.18", "O 76 (In3Ga, was In2Ga) 3.07 -0.26 0.10", "In 13 (5 O) 3.12 0.17 -0.01", "O 159 (In2Ga) 3.16 0.08 0.01", "O 112 (In4) 3.24 0.06 0.14", "In 12 (5 O) 3.26 0.04 0.05", "O 145 (In2Ga) 3.38 -0.27 0.04", "O 81 (In3Zn) 3.41 0.06 -0.03", "Zn 53 (4 O) 3.44 -0.33 0.02", "O 111 (In3Zn) 3.45 0.57 0.07", "O 98 (In2Zn) 3.65 -0.31 -0.02", "In 5 (6 O, was 5 O) 3.66 -0.28 0.05", "O 128 (In3Zn) 3.75 0.32 0.10", "O 136 (In2Zn2) 3.76 0.20 0.13", "In 9 (5 O) 3.76 0.18 0.04", "O 90 (In3Zn) 3.83 0.29 0.03"]}, "initial-state_shifts_in_r²SCAN_of_the_cell's_95_O_other_than_a_hydroxyl's": {"mean_change_from_the_perfect_film_of_the_12_within_4_Å_eV": 0.06, "greatest_eV": {"here": 0.99, "at_the_same_sites_in_the_perfect_film": 1.02}, "number_over_+0.8_eV": {"here": 1, "at_the_same_sites_in_the_perfect_film": 1}}, "rough_addition_to_the_shifts_beside_the_defect_if_it_were_alone,_with_no_background_or_free_carriers,_as_a_point_charge_in_the_film's_calculated_static_permittivity_eV": 0.19, "mean_seconds_for_one_hole_on_16_vCPUs,_with_the_last_two_starting_from_r²SCAN's_orbitals": {"the start in PBEsol": 247, "r²SCAN": 396, "LAK": 496, "HSE06": 2758}, "run_times": ["r²SCAN ground state, with core levels and field gradients, in VASP, 2 runs (168 to 169 atoms): 549 to 640 s each on 16 vCPUs (AMD EPYC).", "single points with a core hole in r²SCAN, then LAK, then HSE06, in VASP, 2 runs (169 atoms): 3,460 to 4,338 s each on 16 vCPUs (AMD EPYC).", "LAK ground state, with core levels and field gradients, in VASP (169 atoms): 1,081 s on 16 vCPUs (AMD EPYC).", "HSE06 ground state, with core levels and field gradients, in VASP (169 atoms): 3,029 s on 16 vCPUs (Intel Xeon)."]}